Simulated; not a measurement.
{"formula": "Ca6Sb3P", "space_group": "P2_1/c", "property": "electric field gradients and quadrupole couplings", "method": {"name": "r²SCAN+rVV10", "program": "dft", "known_error": "In our tests on 74 crystals, 83 quadrupole couplings of various elements lay typically 10% from the measured ones, and within 25% four times in five, though small ones can be far off."}, "notes": ["The gradients are for atoms at rest. Vzz is the tensor's principal value of largest size. A coupling is the size of eQVzz/h, for the isotope's tabulated quadrupole moment Q (Stone, IAEA, INDC(NDS)-0833, 2021). A site's number counts its element's sites in the structure's order.", "Spin–orbit coupling is left out, which can move the gradients at and beside Sb. In our tests it moved some heavy elements' by next to nothing, and Bi's in Bi₂Se₃ by over half.", "The remaining notes are on the crystal's structure and ground state.", "The gap in r²SCAN+rVV10 is typically 20 to 30% too narrow, by our tests."], "caution": "Some of these results are doubtful; see the notes after them.", "structure": {"cell": {"a": 7.567, "b": 8.06, "c": 13.065, "beta": 124.88}, "sites": [["Ca", "4e", 0.1358, 0.1812, 0.4381], ["Ca", "4e", 0.2479, 0.7037, 0.4268], ["Ca", "4e", 0.3985, 0.0689, 0.2601], ["Sb", "2a", 0, 0, 0], ["Sb", "4e", 0.2233, 0.0739, 0.7468], ["P", "2d", 0.5, 0, 0.5]], "relaxed_in": "r²SCAN+rVV10", "starting_structure": "a calculated one from the Alexandria database"}, "values": {"sites": {"Ca1": {"Vzz_1e21_V_per_m2": -3.96, "asymmetry": 0.53, "isotope": "43Ca", "quadrupole_coupling_size_MHz": 3.91, "highest_NQR_line_MHz": 0.813}, "Ca2": {"Vzz_1e21_V_per_m2": -3.85, "asymmetry": 0.56, "isotope": "43Ca", "quadrupole_coupling_size_MHz": 3.8, "highest_NQR_line_MHz": 0.786}, "Ca3": {"Vzz_1e21_V_per_m2": 3.73, "asymmetry": 0.45, "isotope": "43Ca", "quadrupole_coupling_size_MHz": 3.67, "highest_NQR_line_MHz": 0.771}, "Sb1": {"Vzz_1e21_V_per_m2": 8.23, "asymmetry": 0.77, "Vzz_axis": "at 64° to its shortest bond (to Ca)", "isotope": "121Sb", "quadrupole_coupling_size_MHz": 108, "highest_NQR_line_MHz": 29.7}, "Sb2": {"Vzz_1e21_V_per_m2": -5.35, "asymmetry": 0.63, "Vzz_axis": "at 19° to its shortest bond (to Ca)", "isotope": "121Sb", "quadrupole_coupling_size_MHz": 70.2, "highest_NQR_line_MHz": 19.8}, "P": {"Vzz_1e21_V_per_m2": 1.7, "asymmetry": 0.98}}}, "ground_state": {"method": "r²SCAN+rVV10", "program": "dft", "energy_above_hull_meV_per_atom": 63, "magnetic_order": "none"}, "notes_on_the_results": {"notes": ["By Löwdin's projections, Sb1's p orbital along the axis of Vzz holds 1.44 electrons, and the two across it 1.46 each on average; Sb2's p orbital along the axis of Vzz holds 1.45 electrons, and the two across it 1.44 each on average. These counts move charge from anions to cations, so they compare only between sites with like neighbours, and to about 0.03 electron. In our tests an imbalance of under 0.2 electron followed the gradient poorly.", "Where the asymmetry is near 1, Vzz's sign and axis say little."]}, "run_times": {"this_property": ["r²SCAN+rVV10 single point with electric field gradients (20 atoms, 72 k-points): 16 s on 16 vCPUs (AMD EPYC).", "r²SCAN+rVV10 single point (20 atoms, 72 k-points): 22 s on 16 vCPUs (AMD EPYC).", "Together these used 10 vCPU-minutes."]}}